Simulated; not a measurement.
{"formula": "Y2OS2", "space_group": "P2_1/c", "property": "vacancy", "of": {"defect": "S vacancy", "site": ["S", "4e", 0.4241, 0.2234, 0.4694], "charge": 0}, "method": {"name": "r²SCAN supercell, relaxed in a fixed cell", "program": "dft", "known_error": "In 25 pure metals the vacancy's energy was 0.3 eV from the measured one on average and up to 1.1 eV off, and five vacancies other than O's in compounds with a gap were 0.2 to 1.1 eV too low; no alloy or metallic compound was checked, and of magnetic compounds only two oxides, whose O vacancies were 0.3 and 0.9 eV too high."}, "notes": ["It is in a supercell of 80 atoms that repeats every 12.0 Å.", "In the compound the chemical potential of S is at most its element's, and wherever it is lower, the vacancy costs less by as much.", "Only the neutral defect was calculated, though in a crystal with a gap a charged one may cost less.", "An element's sites are numbered in the order in which the structure lists them.", "The remaining notes are on the crystal's structure and ground state.", "The gap in r²SCAN is typically 20 to 30% too narrow, by our tests."], "values": {"formation_energy_with_its_atom_put_in_its_element_eV": 4.7, "the_same_with_no_atom_moved_eV": 4.78, "element_as": "orthorhombic S₈ (space group Fddd)", "change_of_net_moment_muB": 0.0}, "structure": {"cell": {"a": 8.282, "b": 6.89, "c": 6.866, "beta": 99.48}, "sites": [["Y", "4e", 0.0757, 0.1444, 0.3217], ["Y", "4e", 0.3612, 0.5541, 0.2497], ["O", "4e", 0.1166, 0.0872, 0.6494], ["S", "4e", 0.1801, 0.6335, 0.5758], ["S", "4e", 0.4241, 0.2234, 0.4694]], "relaxed_in": "r²SCAN", "starting_structure": "a measured one from the Crystallography Open Database"}, "ground_state": {"method": "r²SCAN", "program": "dft", "energy_above_hull_meV_per_atom": 11, "magnetic_order": "none"}, "notes_on_the_results": {"notes": ["Of the sites that DFT relaxed, the cheapest is S2.", "Relaxing moves the nearest atoms: 5 Y by 0.01 Å inwards on average; 1 O by 0.04 Å inwards.", "The crystal's gap in r²SCAN is 2.95 eV, and the vacancy leaves 2.0 electrons in it, about 2.1 eV above the valence band.", "A learned potential (PET-OMat) gave DFT its first guesses, and found no other low minimum by pushing the atoms around this vacancy. Also relaxed: S1, 0.03 eV higher (its largest move is S's 0.10 Å and its highest filled level lies about 2.1 eV above the valence band)."]}, "run_times": {"this_property": ["The learned potential PET-OMat, relaxations of a supercell with a vacancy (79 atoms, 2 defect positions): 60 s on 16 vCPUs (AMD EPYC).", "r²SCAN relaxation in a fixed cell, 3 runs (4 k-points): from 18 s (80 atoms, 4 steps) to 34 s (79 atoms, 6 steps) on 16 vCPUs (AMD EPYC), summing to 82 s.", "r²SCAN single point, 8 runs (79 atoms): from 14 s (4 k-points) to 62 s (4 k-points, spin-polarised) on 16 vCPUs (AMD EPYC), summing to 5.6 min.", "r²SCAN single point, 2 runs (20 atoms): 12 s (16 k-points) and 21 s (48 k-points) on 4 vCPUs (AMD EPYC).", "Together these used 2.2 vCPU-hours.", "Its runs, timed or not, include those on the perfect crystal, but not any shared ones behind its element's energy."]}}